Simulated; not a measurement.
{"material": "ZrO2 with Ni on 6.25% of the cation sites and compensating vacancies on 3.12% of the O sites, stress-free", "wanted": "its permittivity, stiffness and piezoelectric constants", "series": ["ZrO2 with 2 X on cation sites and 2 anion vacancies, in a cell of 32 formula units, stress-free: the element X changes", "Fluorite oxides with 2 Ni on cation sites and 2 anion vacancies, in a cell of 32 formula units, stress-free: the host changes", "ZrO2 with n Ni on cation sites and n anion vacancies, in a cell of 32 formula units, stress-free: the number n changes"], "method": "Plane-wave PAW DFT in our DFT code, at 0 K, in a neutral periodic cell of 32 formula units, Zr30Ni2O62, with a smooth cutoff centred at 570 eV (510 in HSE06). Structures were searched with the learned potential PET-MAD, and relaxed on the forces of r²SCAN+rVV10. The cations are in one fixed quasi-random arrangement. Vacancies and guest anions are on the lowest sites that a search of each stress-free phase found. The search for the tetragonal phase leans against forms in which Hf and Zr lose their eighth bond, so such a form can lie lower. The cell's edges are relaxed and its angles held, but for the monoclinic one. The moments of Ni start high and parallel, and there is no Hubbard U. Values in r²SCAN, PBEsol, LDA and HSE06 are each relaxed again in that functional, on its own lattice. Gaps are between the last filled and the first empty level on four k-points that include Γ, after a search for lower electronic states. Optical permittivities and Born charges are by perturbation theory, on k-points that our DFT code refines. The ions' harmonic response, the stiffness and the Berry phases are by finite differences on the k-point (¼, ¼, ¼), and in HSE06 on those four points.", "definitions": "Permittivities are relative and at fixed strain, stiffnesses are at fixed field, and piezoelectric constants are the proper ones. All are those of one domain, with no part from moving walls, hopping defects or a change of phase. Axes 1, 2 and 3 are x, y and z, which lie along or near each cell's a, b and c. In the polar phase a is the long axis, and c points along the polarisation as counted from the fluorite structure. The tetragonal phase has a cell like the fluorite's, and its fourfold axis is that of its largest shift, which is usually a. d33f is along c, with the plane across it clamped. A mean is a third of the trace. The effective polar frequency is that at which one vibration with all the Born charges' strength would give the ions' part of the permittivity. The shifts are means along axis 3, for a field or a strain along it, and linearity is tested only there. Coordinations are Hoppe's effective ones.", "known_errors": ["Mean errors of r²SCAN+rVV10 against measurements at room temperature, with marks that were set beforehand: monoclinic and polar fluorites' static permittivity, 17% on 4 values (mark 25%); bulk yttria-stabilised zirconia's static permittivity, 21% on 4 values (mark 20%) and 44% on 1 change with doping, which misses; doped tetragonal and cubic films' static permittivity, 41% on 6 values (mark 25%), which misses; yttria-stabilised zirconia's optical permittivity, 9% on 1 value (mark 10%).", "For HfO2 and its alloys alone, the sizes were off by these amounts: static permittivity −31 to +145% (8 values).", "For ZrO2 and its alloys alone, the sizes were off by these amounts: static permittivity −11 to +27% (6 values); optical permittivity +9% (1 value).", "Laboratories differ by up to about half on these permittivities. Stiffnesses, piezoelectric constants, strained films and uncompensated vacancies weren't checked against measurements.", "Against denser k-meshes, in one or two doped cells, the semilocal permittivities, stiffnesses and e33 moved by 0.2% at most, and the shears' e by under 2%, but the one k-point splits tetragonal HfO2's two equal principal values by up to 6%.", "In 16 polar cells VASP, along our DFT code's patterns of shifts, differed on average by 2.9% in the ions' part of ε33, 3.7% in e33 and 0.6% in C33.", "In 3 doped hafnias, the standard deviation between two or three quasi-random arrangements was 0 to 2% in the monoclinic phase's mean static permittivity, 1 to 5% in the polar one's, 18 to 39% in the tetragonal one's and 7 to 43% in e33.", "In 5 doped zirconias, the standard deviation between two or three quasi-random arrangements was 0 to 1% in the monoclinic phase's mean static permittivity, 1 to 10% in the polar one's, 2 to 7% in the tetragonal one's and 3 to 32% in e33."], "doubts": ["Some of these results are doubtful; see the notes after them."], "phases": {"polar orthorhombic (Pca2₁)": {"mean_static_permittivity": {"r²SCAN+rVV10": 26.8, "r²SCAN": 26.9, "PBEsol": 27.2, "LDA": 27.6, "HSE06": 25.7}, "static_permittivity_11_22_33": {"r²SCAN+rVV10": [20.8, 26.0, 33.5], "r²SCAN": [21.2, 26.8, 32.8], "PBEsol": [22.1, 27.5, 31.9], "LDA": [21.3, 26.2, 35.3], "HSE06": [20.5, 25.7, 31.1]}, "mean_optical_permittivity": {"r²SCAN+rVV10": 5.0, "r²SCAN": 4.98, "PBEsol": 5.54, "LDA": 5.58, "HSE06": 4.6}, "e33_C_per_m2": {"r²SCAN+rVV10": -0.79, "r²SCAN": -0.78, "PBEsol": -0.91, "LDA": -0.77, "HSE06": -0.76}, "e31_C_per_m2": {"r²SCAN+rVV10": -0.3, "r²SCAN": -0.95, "PBEsol": -0.58, "LDA": 0.86, "HSE06": -1.13}, "e32_C_per_m2": {"r²SCAN+rVV10": -1.41, "r²SCAN": -1.44, "PBEsol": -1.3, "LDA": -1.18, "HSE06": -1.38}, "e15_C_per_m2": {"r²SCAN+rVV10": 0.0, "r²SCAN": -0.1, "PBEsol": -0.04, "LDA": 0.17, "HSE06": -0.13}, "e24_C_per_m2": {"r²SCAN+rVV10": 0.84, "r²SCAN": 0.78, "PBEsol": 0.81, "LDA": 0.96, "HSE06": 0.7}, "d33_pm_per_V": {"r²SCAN+rVV10": -1.0, "r²SCAN": -0.6, "PBEsol": -1.4, "LDA": -1.9, "HSE06": -0.5}, "d31_pm_per_V": {"r²SCAN+rVV10": 1.4, "r²SCAN": -1.5, "PBEsol": 0.1, "LDA": 6.8, "HSE06": -2.4}, "d32_pm_per_V": {"r²SCAN+rVV10": -3.9, "r²SCAN": -3.2, "PBEsol": -3.2, "LDA": -5.0, "HSE06": -2.7}, "d15_pm_per_V": {"r²SCAN+rVV10": 0.3, "r²SCAN": -1.4, "PBEsol": -0.4, "LDA": 3.4, "HSE06": -1.9}, "d24_pm_per_V": {"r²SCAN+rVV10": 12.7, "r²SCAN": 11.6, "PBEsol": 12.5, "LDA": 15.8, "HSE06": 9.8}, "d33f_pm_per_V": {"r²SCAN+rVV10": -1.98, "r²SCAN": -2.04, "PBEsol": -2.49, "LDA": -1.74, "HSE06": -1.95}, "C11_C22_C33_GPa": {"r²SCAN+rVV10": [321, 371, 374], "r²SCAN": [308, 365, 372], "PBEsol": [316, 353, 357], "LDA": [326, 376, 373], "HSE06": [306, 377, 384]}, "C23_C13_C12_GPa": {"r²SCAN+rVV10": [132, 101, 136], "r²SCAN": [128, 94, 125], "PBEsol": [128, 104, 134], "LDA": [139, 113, 151], "HSE06": [129, 90, 122]}, "C44_C55_C66_GPa": {"r²SCAN+rVV10": [69, 67, 89], "r²SCAN": [69, 63, 86], "PBEsol": [66, 65, 85], "LDA": [65, 67, 89], "HSE06": [72, 62, 88]}, "Hill_bulk_and_shear_moduli_GPa": {"r²SCAN+rVV10": [199, 88], "r²SCAN": [192, 87], "PBEsol": [194, 85], "LDA": [207, 85], "HSE06": [192, 89]}, "gap_eV": {"r²SCAN+rVV10": 2.34, "r²SCAN": 2.39, "PBEsol": 0.79, "LDA": 0.44, "HSE06": 4.49}, "lattice_constants_A": {"r²SCAN+rVV10": [5.243, 5.062, 5.095], "r²SCAN": [5.261, 5.072, 5.108], "PBEsol": [5.232, 5.049, 5.082], "LDA": [5.182, 5.014, 5.042], "HSE06": [5.246, 5.058, 5.095]}, "what_explains_them_in_r²SCAN+rVV10": {"volume_per_cation_site_A3": 33.8, "density_g_per_cm3": 5.905, "by_element": {"Ni": {"coordination": 5.0, "bond_A": 2.055, "bader_charge_e": 1.31, "mean_born_charge_e": 2.19, "shift_against_O_pm_per_MV_per_cm": 0.86, "shift_against_O_pm_per_percent_of_strain": -0.54}, "Zr": {"coordination": 6.5, "bond_A": 2.138, "bader_charge_e": 2.68, "mean_born_charge_e": 5.33, "shift_against_O_pm_per_MV_per_cm": 1.31, "shift_against_O_pm_per_percent_of_strain": -0.68}, "O": {"coordination": 3.4, "bond_A": 2.134, "bader_charge_e": -1.34, "mean_born_charge_e": -2.65}}, "largest_shear_stress_that_the_held_shape_leaves_GPa": 1.7, "anions'_mean_polar_shift_A": 0.232, "moment_muB": 4.0, "vacancies'_and_guest_anions'_sites": [{"what": "anion vacancy", "bonded_sites": ["Ni", "Zr", "Zr"], "nearest_dopant_A": 2.2, "nearest_vacancy_A": 3.0}, {"what": "anion vacancy", "bonded_sites": ["Ni", "Zr", "Zr"], "nearest_dopant_A": 2.0, "nearest_vacancy_A": 3.0}], "effective_polar_frequency_per_cm": 286, "ions'_part_of_the_permittivity_33": {"linear": 28.5, "between fields of ±1 MV/cm": 29.3}, "with_the_ions_clamped": {"e33_C_per_m2": 0.54, "C33_GPa": 424}, "ions'_part_of_e33_C_per_m2": {"linear": -1.33, "between strains of ±0.5%": -1.33}}}, "tetragonal (P4₂/nmc)": {"mean_static_permittivity": {"r²SCAN+rVV10": 38.2, "r²SCAN": 40.3, "PBEsol": 41.0, "LDA": 36.3, "HSE06": 33.4}, "static_permittivity's_principal_values": {"r²SCAN+rVV10": [20.1, 46.4, 47.9], "r²SCAN": [20.1, 44.3, 56.7], "PBEsol": [21.5, 48.5, 53.1], "LDA": [22.0, 39.4, 47.7], "HSE06": [20.1, 34.9, 45.1]}, "mean_optical_permittivity": {"r²SCAN+rVV10": 5.07, "r²SCAN": 5.03, "PBEsol": 5.61, "LDA": 5.66, "HSE06": 4.65}, "Hill_bulk_and_shear_moduli_GPa": {"r²SCAN+rVV10": [168, 66]}, "gap_eV": {"r²SCAN+rVV10": 2.86, "r²SCAN": 2.85, "PBEsol": 1.33, "LDA": 1.07, "HSE06": 4.87}, "lattice_constants_A": {"r²SCAN+rVV10": [5.163, 5.079, 5.071], "r²SCAN": [5.186, 5.092, 5.084], "PBEsol": [5.147, 5.068, 5.059], "LDA": [5.08, 5.024, 5.019], "HSE06": [5.169, 5.084, 5.076]}, "share_of_Hf_and_Zr_with_eight_bonds_of_those_that_vacancies_allow": {"r²SCAN+rVV10": 0.98, "r²SCAN": 0.89, "PBEsol": 0.98, "LDA": 1.0, "HSE06": 0.53}, "what_explains_them_in_r²SCAN+rVV10": {"volume_per_cation_site_A3": 33.25, "density_g_per_cm3": 6.003, "by_element": {"Ni": {"coordination": 4.9, "bond_A": 2.043, "bader_charge_e": 1.31, "mean_born_charge_e": 2.16, "shift_against_O_pm_per_MV_per_cm": 1.34}, "Zr": {"coordination": 6.7, "bond_A": 2.149, "bader_charge_e": 2.69, "mean_born_charge_e": 5.37, "shift_against_O_pm_per_MV_per_cm": 1.7}, "O": {"coordination": 3.4, "bond_A": 2.144, "bader_charge_e": -1.34, "mean_born_charge_e": -2.67}}, "largest_shear_stress_that_the_held_shape_leaves_GPa": 0.9, "anions'_mean_tetragonal_shift_along_a_b_c_A": [0.24, 0.0, 0.04], "moment_muB": 4.0, "vacancies'_and_guest_anions'_sites": [{"what": "anion vacancy", "bonded_sites": ["Ni", "Zr", "Zr", "Zr"], "nearest_dopant_A": 2.1, "nearest_vacancy_A": 5.7}, {"what": "anion vacancy", "bonded_sites": ["Ni", "Zr", "Zr", "Zr"], "nearest_dopant_A": 2.1, "nearest_vacancy_A": 5.7}], "effective_polar_frequency_per_cm": 233, "ions'_part_of_the_permittivity_33": {"linear": 41.4, "between fields of ±1 MV/cm": 41.5}}}, "monoclinic (P2₁/c)": {"mean_static_permittivity": {"r²SCAN+rVV10": 18.8, "r²SCAN": 19.3, "PBEsol": 19.9, "LDA": 18.9, "HSE06": 18.6}, "static_permittivity's_principal_values": {"r²SCAN+rVV10": [15.8, 19.8, 21.0], "r²SCAN": [16.2, 20.1, 21.4], "PBEsol": [16.7, 20.8, 22.1], "LDA": [15.9, 19.6, 21.1], "HSE06": [15.9, 19.3, 20.5]}, "mean_optical_permittivity": {"r²SCAN+rVV10": 4.83, "r²SCAN": 4.8, "PBEsol": 5.35, "LDA": 5.49, "HSE06": 4.44}, "Hill_bulk_and_shear_moduli_GPa": {"r²SCAN+rVV10": [181, 85]}, "gap_eV": {"r²SCAN+rVV10": 2.2, "r²SCAN": 2.23, "PBEsol": 0.67, "LDA": 0.39, "HSE06": 4.46}, "lattice_constants_A": {"r²SCAN+rVV10": [5.302, 5.138, 5.2], "r²SCAN": [5.33, 5.159, 5.199], "PBEsol": [5.298, 5.133, 5.184], "LDA": [5.248, 5.091, 5.15], "HSE06": [5.319, 5.154, 5.178]}, "what_explains_them_in_r²SCAN+rVV10": {"angles_deg": [90.0, 90.0, 99.4], "volume_per_cation_site_A3": 34.94, "density_g_per_cm3": 5.712, "by_element": {"Ni": {"coordination": 5.3, "bond_A": 2.053, "bader_charge_e": 1.31, "mean_born_charge_e": 2.1, "shift_against_O_pm_per_MV_per_cm": 0.54}, "Zr": {"coordination": 6.6, "bond_A": 2.134, "bader_charge_e": 2.68, "mean_born_charge_e": 5.25, "shift_against_O_pm_per_MV_per_cm": 0.56}, "O": {"coordination": 3.4, "bond_A": 2.131, "bader_charge_e": -1.34, "mean_born_charge_e": -2.61}}, "largest_shear_stress_that_the_held_shape_leaves_GPa": 0.5, "moment_muB": 4.0, "vacancies'_and_guest_anions'_sites": [{"what": "anion vacancy", "bonded_sites": ["Ni", "Zr", "Zr"], "nearest_dopant_A": 2.1, "nearest_vacancy_A": 2.9}, {"what": "anion vacancy", "bonded_sites": ["Ni", "Zr", "Zr"], "nearest_dopant_A": 2.0, "nearest_vacancy_A": 2.9}], "effective_polar_frequency_per_cm": 350, "ions'_part_of_the_permittivity_33": {"linear": 14.9, "between fields of ±1 MV/cm": 14.9}}}}, "changes": {"from": "ZrO2, stress-free", "the polar phase's mean static permittivity": {"r²SCAN+rVV10": 1.8, "r²SCAN": 1.1, "PBEsol": 0.8, "LDA": 3.1, "HSE06": 0.9, "methods_agree_on_the_sign": "yes"}, "the polar phase's e33, in C/m²": {"r²SCAN+rVV10": 0.87, "r²SCAN": 0.7, "PBEsol": 0.65, "LDA": 1.01, "HSE06": 0.65, "methods_agree_on_the_sign": "yes"}, "the polar phase's d33 with its plane clamped, in pm/V": {"r²SCAN+rVV10": 2.45, "r²SCAN": 1.86, "PBEsol": 1.8, "LDA": 3.02, "HSE06": 1.61, "methods_agree_on_the_sign": "yes"}, "the tetragonal phase's mean static permittivity": {"r²SCAN+rVV10": -10.5, "r²SCAN": -16.5, "PBEsol": -10.5, "LDA": -3.9, "HSE06": -18.9, "methods_agree_on_the_sign": "yes"}, "the monoclinic phase's mean static permittivity": {"r²SCAN+rVV10": -1.0, "r²SCAN": -0.8, "PBEsol": -0.7, "LDA": -0.6, "HSE06": -0.6, "methods_agree_on_the_sign": "yes"}}, "r²SCAN+rVV10_structure_of_the_polar_phase": {"cell_A": [[10.485, 0.0, 0.0], [0.0, 10.124, 0.0], [0.0, 0.0, 10.19]], "fractional_positions": {"Ni": "0.9746 0.0100 0.9733; 0.7734 0.4582 0.7572", "Zr": "0.9810 0.9922 0.5071; 0.0089 0.7582 0.7637; 0.0124 0.7613 0.2519; 0.9805 0.4912 0.9963; 0.0048 0.4869 0.4897; 0.0163 0.2607 0.7451; 0.0170 0.2470 0.2377; 0.7641 0.9882 0.7514; 0.7708 0.0000 0.2437; 0.7493 0.7636 0.0145; 0.7246 0.7771 0.4902; 0.7666 0.4918 0.2566; 0.7366 0.2586 0.0045; 0.7390 0.2615 0.5016; 0.4897 0.9912 0.9946; 0.4791 0.9993 0.5007; 0.4975 0.7591 0.7386; 0.5113 0.7550 0.2460; 0.4885 0.4888 0.0060; 0.4919 0.4925 0.5082; 0.5188 0.2602 0.7536; 0.5170 0.2589 0.2541; 0.2567 0.9912 0.7584; 0.2662 0.9894 0.2467; 0.2319 0.7598 0.0044; 0.2264 0.7593 0.5047; 0.2681 0.4909 0.7544; 0.2666 0.4897 0.2502; 0.2321 0.2541 0.0002; 0.2386 0.2542 0.4961", "O": "0.8639 0.8626 0.8791; 0.8719 0.8402 0.6257; 0.8623 0.8670 0.3769; 0.8812 0.8513 0.1334; 0.8969 0.6011 0.8337; 0.9148 0.6070 0.3547; 0.8219 0.5939 0.0887; 0.8723 0.3401 0.8747; 0.8922 0.3820 0.6195; 0.8696 0.3579 0.3732; 0.8850 0.3612 0.1248; 0.9356 0.0859 0.7929; 0.8111 0.0880 0.5704; 0.9352 0.0924 0.3268; 0.8246 0.0963 0.0737; 0.6181 0.8553 0.8683; 0.6222 0.9001 0.6210; 0.6108 0.8948 0.3721; 0.6378 0.8966 0.1211; 0.6007 0.6471 0.5947; 0.6750 0.6583 0.3303; 0.5776 0.6552 0.0726; 0.6172 0.3923 0.8819; 0.6439 0.3876 0.6330; 0.6186 0.3961 0.3816; 0.6353 0.3926 0.1321; 0.6770 0.1453 0.8336; 0.5646 0.1638 0.5699; 0.6849 0.1631 0.3228; 0.5682 0.1566 0.0766; 0.3616 0.8545 0.8733; 0.3753 0.8609 0.6232; 0.3600 0.8534 0.3737; 0.3922 0.8588 0.1204; 0.4414 0.5927 0.8295; 0.3340 0.6062 0.5880; 0.4312 0.5938 0.3320; 0.3242 0.5965 0.0828; 0.3674 0.3572 0.8765; 0.3914 0.3608 0.6272; 0.3695 0.3594 0.3783; 0.3851 0.3543 0.1276; 0.4341 0.0860 0.8172; 0.3115 0.0897 0.5730; 0.4332 0.0922 0.3235; 0.3214 0.0865 0.0657; 0.1139 0.8954 0.8840; 0.1249 0.8928 0.6318; 0.1106 0.8905 0.3829; 0.1454 0.8748 0.1411; 0.1744 0.6541 0.8304; 0.0622 0.6520 0.5884; 0.1702 0.6427 0.3427; 0.0675 0.6507 0.0807; 0.1151 0.3983 0.8701; 0.1480 0.3933 0.6199; 0.1187 0.3849 0.3668; 0.1370 0.3927 0.1207; 0.1842 0.1657 0.8157; 0.0629 0.1663 0.5615; 0.1870 0.1567 0.3167; 0.0711 0.1549 0.0662"}}, "notes_on_the_results": {"doubts": ["In LDA the polar phase's gap is under 0.6 eV, where a functional's error in the gap can weigh heavily on the responses.", "In HSE06 the tetragonal cell has distorted with the cell's own period, and only 53% of the Hf and Zr that could have eight bonds keep them. That can halve its permittivity. The other methods are in a less distorted form.", "In LDA the monoclinic phase's gap is under 0.6 eV, where a functional's error in the gap can weigh heavily on the responses."]}, "run_times": ["one phase's search with PET-MAD, and its r²SCAN+rVV10 relaxations in our DFT code, 6 runs (94 atoms): 1,258 to 4,576 s each on 8 vCPUs (AMD EPYC).", "r²SCAN+rVV10 relaxations and responses to fields and strains, for 3 phases, in our DFT code (94 atoms): 9,418 s on 16 vCPUs (AMD EPYC).", "the phases relaxed again in r²SCAN, in our DFT code, with steps from PET-MAD (94 atoms): 354 s on 8 vCPUs (AMD EPYC).", "r²SCAN relaxations and responses to fields and strains, for 3 phases, in our DFT code (94 atoms): 6,790 s on 16 vCPUs (AMD EPYC).", "the phases relaxed again in PBEsol, in our DFT code, with steps from PET-MAD (94 atoms): 315 s on 8 vCPUs (AMD EPYC).", "PBEsol relaxations and responses to fields and strains, for 3 phases, in our DFT code (94 atoms): 2,306 s on 16 vCPUs (AMD EPYC).", "the phases relaxed again in LDA, in our DFT code, with steps from PET-MAD (94 atoms): 345 s on 8 vCPUs (AMD EPYC).", "LDA relaxations and responses to fields and strains, for 3 phases, in our DFT code (94 atoms): 2,432 s on 16 vCPUs (AMD EPYC).", "HSE06 relaxations and responses to fields and strains, for 3 phases, in our DFT code (94 atoms): 1,101 s on one H200."]}